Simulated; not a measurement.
{"formula": "PbS", "space_group": "Fm-3m", "property": "spin–orbit splittings at the band edges", "method": {"name": "r²SCAN with spin–orbit coupling", "program": "dft", "known_error": "In our tests on 11 semiconductors with no atom heavier than tellurium, r²SCAN's split-off energies were typically 5% under the measured ones (in Carrier and Wei, arXiv:cond-mat/0403409), while its gaps are usually too narrow, and its spin splittings have had only one test against measurement (Sakano et al., arXiv:1205.3005)."}, "notes": ["The bands, and so the gap, were made self-consistent with spin–orbit coupling, with no atom moved.", "The crystal has an inversion, which with time reversal keeps every level twofold, so no band's spins are split.", "The remaining notes are on the crystal's structure and ground state.", "The ground state's two gaps alone don't show whether spin–orbit coupling has inverted the bands.", "Without spin–orbit coupling, the gap in r²SCAN+rVV10 of a compound of Pb, Bi or Po can be far wider than the real one, as it is in PbTe and Bi₂Te₃.", "With spin–orbit coupling a gap in r²SCAN+rVV10 is usually too narrow, unless the bands are inverted, so it needn't be nearer the real one than the gap without."], "caution": "Some of these results are doubtful; see the notes after them.", "structure": {"cell": {"a": 5.941}, "sites": [["Pb", "4a", 0, 0, 0], ["S", "4b", 0.5, 0.5, 0.5]], "relaxed_in": "r²SCAN+rVV10", "starting_structure": "a calculated one from the Materials Project"}, "values": {"r²SCAN_gap_without_the_coupling_eV": 0.63, "r²SCAN_gap_with_the_coupling_eV": 0.13, "valence_top_at": "L", "conduction_bottom_at": "L", "valence_spin_splitting_meV": 0, "valence_spin_splitting_coefficient_α_eV_Å": 0, "conduction_spin_splitting_meV": 0, "conduction_spin_splitting_coefficient_α_eV_Å": 0}, "measured": ["The measured band gap is 0.289 eV, at 4.2 K, by infrared absorption spectroscopy, on a natural sample, taken here to be of the form with space group Fm-3m (Lian, thesis, 2005).", "A measured gap includes the effects of vibrations and of spin–orbit coupling, which usually narrow it, and an optical one is lower again by the exciton's binding. Where the gap is indirect, a value that isn't said to be direct or indirect may be the lowest direct gap.", "Measured: band gap 0.41 eV (cubic, 298 K).", "Measured: band gap 0.41 eV (direct)."], "ground_state": {"method": "r²SCAN+rVV10", "program": "dft", "energy_above_hull_meV_per_atom": 0, "magnetic_order": "none"}, "notes_on_the_results": {"notes": ["In so narrow a gap the coupling may have inverted the bands, which this calculation doesn't check.", "Without the coupling, neither edge is a threefold level that lies clear of the other bands, so no split-off energy is given.", "The remaining notes are on the crystal's structure and ground state.", "The crystal's relaxation began in space group Pnma with 8 atoms in the primitive cell, and ended within 0.03 Å of the higher symmetry of space group Fm-3m."]}, "run_times": {"this_property": ["r²SCAN single point, 2 runs (2 atoms): 5 s (6×6×6 k-mesh) and 8 s (9×9×9 k-mesh) on 4 vCPUs (AMD EPYC).", "r²SCAN single point with band energies, 2 runs (2 atoms, 432 k-points): 6 s (bands at 12 k-points) and 8 s (bands at 97 k-points) on 4 vCPUs (AMD EPYC).", "r²SCAN+SOC single point with band energies (2 atoms, 7×7×7 k-mesh, with a search for the band edges over many further k-points): 8 s on 4 vCPUs (AMD EPYC).", "Together these used 2.3 vCPU-minutes."]}}